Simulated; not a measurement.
{"formula": "Co0.5Pd1.5MnAl", "space_group": "Fm-3m", "property": "random alloy", "of": {"alloy": "(Co1-xPdx)2MnAl", "x": 0.75}, "method": {"name": "r²SCAN on a special quasirandom cell of 64 atoms, at 0 K and without the entropy of mixing", "program": "The DFT code, and icet 4.0 for the arrangement", "known_error": "We have no test on such alloys, and in our tests on eight alloys of two metals, the mixing energy missed the measured or fitted one by 17 meV per atom on average, and by 48 in Cu–Au."}, "notes": ["In our tests on metals, r²SCAN made strong magnets' moments 14% too large on average, and gave moments to many that have no magnetic order, which can also shift a mixing energy.", "The distances are means over each shared site's 8 nearest atoms.", "r²SCAN puts the magnetic metals Cr, Fe and Co too low in energy beside many of their compounds, so one that has been made can seem unstable, most of all where that element is among its competing phases. In our tests, the formation energies of CoSb, Co₂P, Zr₂Co, HfCo₂, FeGe, FeSi and Cr₃Si lay about 0.1 to 0.2 eV per atom above measured ones, but those of Pt's alloys with Cr or Fe (CrPt₃, FePt, FePt₃ and Fe₃Pt) lay about as far below."], "values": {"mixing_energy_meV_per_atom": -0.8, "interaction_parameter_eV_per_shared_site": -0.008, "formation_energy_eV_per_atom": -0.629, "net_spin_moment_μB_per_atom": 1.25, "mean_sizes_of_spin_moments_in_atomic_spheres_μB": {"Co": 1.62, "Pd": 0.23, "Mn": 3.88}, "density_g_per_cm3": 8.08, "volume_Å3_per_atom": 13.92, "volume_above_vegards_law_percent": 1.7, "mean_nearest_neighbour_distances_Å": {"Co–Mn": 2.57, "Co–Al": 2.59, "Pd–Mn": 2.65, "Pd–Al": 2.64}}, "structure": {"cell": {"a": 6.062}, "sites": [[{"Co": 0.25, "Pd": 0.75}, "8c", 0.25, 0.25, 0.25], ["Mn", "4a", 0, 0, 0], ["Al", "4b", 0.5, 0.5, 0.5]], "relaxed_in": "r²SCAN", "starting_structure": "one between the relaxed Co2MnAl and Pd2MnAl, both begun in the structure of Co2MnAl, which is a calculated one from the Materials Project"}, "ground_state": {"method": "r²SCAN", "program": "dft", "energy_above_hull_meV_per_atom": 18}, "notes_on_the_results": {"notes": ["Among measured and predicted phases the hull is of PdAl (P2_13), MnPd (P4/mmm), MnCo2 (Cmmm) and Mn2Co (I4/mmm), and lies 19 meV per atom below the end members in this structure, from which the mixing energy is taken.", "The mixing energy takes the end members on the cell's own k-points, and would be −0.9 meV per atom with them on their usual meshes. In our tests on small cells of metals, the k-points left errors of up to 4 meV per atom in the mixing energy.", "The cell's spins were started in the ferromagnetic order that was found for Pd2MnAl, but any on Co as they lie in Co2MnAl. No other start was tried, so a lower state may exist, and a real alloy's spins may be disordered. The mixing energy is taken from each end member's own lowest state, which for Co2MnAl is ferromagnetic.", "Pd2MnAl has no spin on some or all of the sites of Co, whose spins were started all parallel, which needn't be their own order.", "The structure is the supercell's average, in Co2MnAl's symmetry, and the atoms lie up to 0.18 Å from its sites. A learned potential took the relaxation's first steps, and DFT finished it.", "The formation energy is relative to ferromagnetic fcc Co (lower in r²SCAN than its usual form), fcc Pd (ferromagnetic in r²SCAN, unlike the real metal; the moments lower that metal by about 10 meV per Pd atom), antiferromagnetic δ-Mn (lower in r²SCAN than its usual form) and fcc Al."]}, "run_times": {"this_property": ["r²SCAN single point, 8 runs: from 4 s (4 atoms, 6×6×6 k-mesh, spin-polarised) to 14 s (8 atoms, 864 k-points, spin-polarised) on 4 vCPUs (AMD EPYC), summing to 64 s.", "r²SCAN single point, 2 runs (16 atoms, spin-polarised): 10 s (256 k-points, light settings) and 14 s (490 k-points) on 16 vCPUs (AMD EPYC).", "r²SCAN relaxation (4 atoms, 1,024 k-points, spin-polarised, 5 steps): 9 s on 4 vCPUs (AMD EPYC).", "r²SCAN relaxation, 5 runs (spin-polarised): from 7 s (8 atoms, 500 k-points, 6 steps) to 14 s (16 atoms, 210 k-points, 6 steps) on 16 vCPUs (AMD EPYC), summing to 50 s.", "r²SCAN single point, 3 runs (spin-polarised, light settings): from 12 s (4 atoms, 1,024 k-points) to 1.7 min (8 atoms, 512 k-points) on 4 vCPUs (AMD EPYC), summing to 2.3 min.", "r²SCAN single point with band energies, 2 runs (4 atoms, 17×17×17 k-mesh, spin-polarised): 11 s (bands at 5 k-points) and 14 s (bands at 145 k-points) on 4 vCPUs (AMD EPYC).", "The learned potential PET-OMat, first guess at the structure, which DFT may not use (4 atoms): 9 s on 4 vCPUs (Intel Xeon).", "r²SCAN single point, 6 runs (spin-polarised): from 4 s (4 atoms, 6×6×6 k-mesh) to 10 s (4 atoms, 2,000 k-points) on 4 vCPUs (AMD EPYC), summing to 42 s.", "r²SCAN single point, 5 runs (spin-polarised): from 10 s (16 atoms, 256 k-points, light settings) to 8.6 min (64 atoms, 5×5×5 k-mesh) on 16 vCPUs (AMD EPYC), summing to 9.7 min.", "r²SCAN relaxation (4 atoms, 9×9×9 k-mesh, spin-polarised, 4 steps): 7 s on 4 vCPUs (AMD EPYC).", "r²SCAN relaxation, 6 runs (spin-polarised): from 9 s (4 atoms, 15×15×15 k-mesh, 4 steps) to 6.8 min (64 atoms, 4×4×4 k-mesh, 7 steps) on 16 vCPUs (AMD EPYC), summing to 8.8 min.", "r²SCAN single point with band energies (4 atoms, 16×16×16 k-mesh, bands at 132 k-points, spin-polarised): 15 s on 4 vCPUs (AMD EPYC).", "The learned potential PET-OMat, relaxations of the shaken end members, with the choice of their supercell (64 atoms): 22 s on 4 vCPUs (Intel Xeon).", "icet and the learned potential PET-OMat, search for a special quasirandom structure, and its relaxation to start DFT from (64 atoms): 42 s on 4 vCPUs (Intel Xeon).", "Together these used 5.7 vCPU-hours.", "Its runs, timed or not, include those on its pure end members."]}}